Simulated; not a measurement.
{"formula": "Ni3PdTe8", "space_group": "C2/m", "property": "optical response and colour of a metal", "method": {"name": "r²SCAN+rVV10", "program": "dft", "known_error": "In our tests on 21 metals, its reflectance near 633 nm missed the measured one by 4 percentage points in the median, but by 19 to 28 in copper, TiN and AuAl₂, and in an earlier test by 38 in VN."}, "notes": ["The spectrum is that of independent particles, without local fields or spin–orbit coupling. The free electrons' damping isn't calculated, but taken as 0.1 eV. The transitions between bands are smeared by 0.1 eV, and their lifetimes, which would smooth peaks and dips, are left out.", "A reflectance is a flat surface's at normal incidence, and the colour is that of its mirror reflection in daylight. They and ε are means over polarisations. The film is free-standing and has that mean ε, and the sunlight is AM1.5G. The sphere is far smaller than the wavelength, and a value for a range is a mean over photon energy.", "Local fields would change ε most for light polarised perpendicular to its layers.", "The lowest plasmon is taken as the first energy at which ε₁ rises through zero with an ε₂ under 2, or under 5 if that zero is sharp. The strongest peak of energy loss can lie far higher. Over 8 eV ε₁ often grazes zero, so the plasmon can be many eV wide, and another zero could have counted. Its energy hasn't been tested against measurement."], "values": {"unscreened_plasma_energy_of_free_electrons_eV": 4.31, "least_unscreened_plasma_energy_over_polarisations_eV": 3.84, "polarisation_of_plasmon_and_onset": "in the direction in which the crystal conducts best", "lowest_plasmon_eV": 17.9, "interband_onset_eV": null, "reflectance_percent": {"450 nm": 52, "550 nm": 57, "633 nm": 57, "650 nm": 58}, "permittivity_at_633_nm": {"ε1": -5.3, "ε2": 18}, "interband_ε2": {"0.5 eV": 32, "0.75 eV": 34, "1 eV": 27, "1.25 eV": 28, "1.5 eV": 26, "2 eV": 17, "3 eV": 8.3, "5 eV": 5.4}, "plasmonic_quality_−ε1/ε2_at_633_nm": 0.3, "colour_CIELAB": {"L*": 80, "a*": -2, "b*": 5, "C*": 5}, "sunlight_absorbed_by_an_opaque_piece_percent": 41, "daylight_through_a_10_nm_film_percent": 28, "width_of_hyperbolic_range_eV": 0.0, "absorption_of_a_small_sphere_in_water_um2_per_um3": {"400 to 700 nm": 21, "700 to 1350 nm": 5.5}, "mean_interband_ε2_from_800_to_2500_nm": 30}, "structure": {"cell": {"a": 13.18, "b": 7.632, "c": 7.312, "beta": 127.26}, "sites": [["Ni", "2a", 0, 0, 0], ["Ni", "4e", 0.25, 0.25, 0], ["Pd", "2b", 0, 0.5, 0], ["Te", "4i", 0.2445, 0, 0.2305], ["Te", "4i", 0.2473, 0, 0.763], ["Te", "8j", 0.0064, 0.2407, 0.7629]], "relaxed_in": "r²SCAN+rVV10", "starting_structure": "a calculated one from the Alexandria database"}, "ground_state": {"method": "r²SCAN+rVV10", "program": "dft", "energy_above_hull_meV_per_atom": 40, "magnetic_order": "none"}, "notes_on_the_results": {"notes": ["The free electrons' plasma energy is 4.31 eV (4.5 at 5° from a, 4.5 along b and 3.8 nearly perpendicular to the ab plane). The plasmon is given for light polarised in the direction in which the crystal conducts best. That polarisation's ε₁ first rises through zero at 1.18 eV, but with an ε₂ of 29 that is too damped to count as a plasmon. The lowest zero that is sharp, or has little loss, is the plasmon at 17.90 eV.", "Up to 8 eV, the mean ε₂ of the transitions between bands has a local peak of 7.4 at 5.4 eV. For light polarised in the direction in which the crystal conducts best, the ε₂ of the transitions between bands is already over 1 at 0.3 eV, the lowest energy that is looked at, so no onset is given. A clear window, in which it stays under 1 just above the plasmon, is looked for only where the plasmon lies under 5 eV.", "At 633 nm, by axis, ε is −7.5 + 20i along b, −7.3 + 20i along a and −1.2 + 13i perpendicular to the ab plane. Depending on the polarisation, the reflectance runs from 49 to 62%, a contrast of 13 points.", "Between 0.5 and 5 eV, a small sphere of it in water absorbs with its most prominent peak at 4.04 eV, where its cross-section for each volume is 62 μm² per μm³ and ε is −1.1 + 4.8i for the polarisation that absorbs most. The sphere's plasmon needs ε₁ near −3.5 and a small ε₂.", "From 2.96 eV to 4.35 eV, ε₁ is negative for one polarisation and positive for another, and that is the widest of several such stretches. But to count as hyperbolic it has to be larger in size than ε₂ in both, and no such range is 0.05 eV wide. Within that stretch it comes nearest at 3.68 eV, where ε is −2.2 + 5.9i along b and 2.5 + 8.1i perpendicular to the ab plane.", "The remaining notes are on the crystal's structure and ground state.", "The crystal's structure is within 0.1 Å of space group R-3m."]}, "run_times": {"this_property": ["r²SCAN+rVV10 single point with independent-particle optics (12 atoms, 192 k-points, 48-point k-mesh for the optics, 206 bands, k·p interpolation between the k-points): 71 s on 16 vCPUs (Intel Xeon)."]}}